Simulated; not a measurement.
{"formula": "MgNi3Ga2", "space_group": "P6_3/mmc", "property": "plasma frequency and Fermi velocity", "method": {"name": "r²SCAN", "program": "The DFT code and BoltzTraP2 26.3.1", "known_error": "In our tests on 28 metals, its plasma frequencies missed the measured ones by 13% in the median and were mostly too high, most of all in the magnets Fe and FeSn, at 1.7 and 2.6 times the measured."}, "notes": ["BoltzTraP2 interpolated the bands from 714 irreducible k-points. The sums over the Fermi surface are at 300 K, without spin–orbit coupling. The plasma frequency is Drude's, unscreened. All electrons are taken to have one mean free path λ, which isn't calculated. Correlations that make electrons heavier are left out."], "structure": {"cell": {"a": 4.038, "c": 10.96}, "sites": [["Mg", "2b", 0, 0, 0.25], ["Ni", "2a", 0, 0, 0], ["Ni", "4f", "1/3", "2/3", 0.1293], ["Ga", "4f", "1/3", "2/3", 0.5921]], "relaxed_in": "r²SCAN", "starting_structure": "a calculated one from the Alexandria database"}, "values": {"plasma_frequency_eV": 5.37, "rms_fermi_velocity_1e5_m_per_s": 6.35, "resistivity_times_mean_free_path_1e-16_ohm_m2": 11.1, "lowest_plasma_frequency_eV": 4.0, "highest_plasma_frequency_eV": 5.93, "resistivity_times_mean_free_path_along_best_axis_1e-16_ohm_m2": 9.26, "resistivity_times_mean_free_path_along_worst_axis_1e-16_ohm_m2": 18.6}, "ground_state": {"method": "r²SCAN", "program": "dft", "energy_above_hull_meV_per_atom": 6, "magnetic_order": "none"}, "notes_on_the_results": {"notes": ["The plasma frequency is 5.93 eV in the ab plane and 4.00 along c, with a root mean square of 5.37. On their own k-mesh, these sums have 0.35 states per eV and atom at the Fermi level.", "The resistivity times λ is 9.26 × 10⁻¹⁶ Ω m² in the ab plane and 18.6 along c, with a harmonic mean of 11.1."]}, "run_times": {"this_property": ["r²SCAN single point with band energies (12 atoms, 400 k-points, bands at 57 k-points): 18 s on 4 vCPUs (AMD EPYC).", "r²SCAN single point with band energies, 6 runs (12 atoms, 400 k-points): from 9 s (bands at 120 k-points) to 27 s (bands at 714 k-points) on 16 vCPUs (AMD EPYC), summing to 1.8 min.", "BoltzTraP2, band interpolation and Boltzmann transport, 4 runs (12 atoms, 8 bands): from 7 s (280 irreducible k-points) to 12 s (714 irreducible k-points) on 4 vCPUs (AMD EPYC), summing to 36 s.", "Together these used 32 vCPU-minutes."]}}